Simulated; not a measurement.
{"formula": "Rb2MnF6", "space_group": "P6_3mc", "property": "refractive index and optical absorption", "method": {"name": "r²SCAN+U by independent particles, moved to HSE06's gap, without excitons, local fields, phonons or spin–orbit coupling", "program": "dft", "known_error": "We have no test on magnets, and in our tests on 54 other crystals with direct gaps over 1.2 eV, it missed the refractive index measured below the gap by 3% on average."}, "notes": ["In a magnet one shift for all transitions is crude, and those within an ion's own shell, which colour many such crystals, are missing.", "The onsets share the error of HSE06's gap. In our tests on 44 magnetic insulators of 3d metals, HSE06 missed the measured gap, mostly an edge of absorption, by 0.7 eV on average, and was usually too wide.", "The remaining notes are on the crystal's structure and ground state.", "In our tests on five chlorides and bromides, the gap in r²SCAN with a U was up to 1.5 eV too narrow. We have tested no fluoride, whose gap may be several eV too narrow.", "r²SCAN+U can choose the wrong magnetic order, or give one to a crystal that really has none."], "caution": "The crystal's structure or ground state is in some doubt; see the notes after the results.", "structure": {"cell": {"a": 5.91, "c": 9.6}, "sites": [["Rb", "2a", 0, 0, 0], ["Rb", "2b", "1/3", "2/3", 0.2257], ["Mn", "2b", "1/3", "2/3", 0.8437], ["F", "6c", 0.1857, 0.8143, 0.7387], ["F", "6c", 0.477, 0.523, 0.9543]], "relaxed_in": "r²SCAN+U (U = 1.7 eV on Mn)", "starting_structure": "a measured one from the Crystallography Open Database"}, "values": {"refractive_index_at_long_wavelengths": 1.54, "electronic_permittivity": 2.37, "refractive_index_at_589_nm": 1.56, "refractive_index_at_589_nm_by_polarisation": {"across c": 1.56, "along c": 1.55}, "birefringence_at_long_wavelengths": 0.007, "birefringence_at_589_nm": 0.008, "abbe_number": 46, "onset_of_direct_absorption_at_1_per_μm_eV": 5.8, "onset_above_band_gap_eV": 0.03, "onset_of_direct_absorption_at_10_per_μm_eV": 6.56, "direct_absorption_at_589_nm_per_μm": 0, "efficiency_of_an_ideal_solar_cell_0.5_μm_thick_by_direct_absorption_percent": 0.0}, "measured": ["Measured: refractive index 1.5 (hexagonal, K2MnF6 type, approximate, mean of weakly birefringent crystal)."], "ground_state": {"method": "r²SCAN+U", "program": "dft", "energy_above_hull_meV_per_atom": 0, "magnetic_order": "ferromagnetic", "kind_of_order_is_decided_in_this_method": false}, "notes_on_the_results": {"notes": ["Every transition is moved up by 1.64 eV, which makes the least direct gap 5.78 eV, as in HSE06. That is also its band gap.", "The transition across r²SCAN+U's least direct gap, at M, is weak: its Kane energy 2|p|²/m is 0.01 eV, as a mean over polarisations (0.01 across c and 0.03 along c). Several states lie at each end, and the Kane energy is summed over those at one end. The first transition at that point whose mean Kane energy is 1 eV or more lies 0.96 eV higher.", "The polarisations' onsets lie close together: their spread, from where one reaches 1 per μm to where all do, is 0.06 eV.", "Up to 13 eV, the mean ε₂, smoothed, has 5 peaks, of which the lowest in energy and the most prominent are 0.19 at 6.0 eV, 3.1 at 6.7 eV, 5.9 at 8.2 eV and 3.2 at 9.7 eV.", "The remaining notes are on the crystal's structure and ground state.", "The magnetic order is undecided, since the lowest states are too close to rank with confidence."]}, "run_times": {"this_property": ["HSE06 single point with band energies (18 atoms, 32 k-points, bands at 3 k-points, spin-polarised): 93 s on 16 vCPUs (Intel Xeon).", "r²SCAN+U single point with independent-particle optics, 2 runs (18 atoms, 192 k-points, spin-polarised): 37 s (1 k-point for the optics, 44 empty bands) and 7.1 min (70 empty bands) on 16 vCPUs (AMD EPYC).", "Together these used 2.5 vCPU-hours."]}}